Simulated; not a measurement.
{"material": "amorphous Al₀.₆Be₀.₄O₁.₃ on GaN", "family": "amorphous insulators on GaN and silicon carbide", "design": {"channel": "GaN", "host": "Al", "guest": "Be", "share": 0.4, "nitrogen": 0}, "what": "one periodic stack of amorphous Al₀.₆Be₀.₄O₁.₃ and GaN(0001), with two interfaces", "formula": "Al36Be24Ga120H18N120O87", "method": "Quenched from the melt with the learned potential PET-MAD, and partly relaxed in r²SCAN with the channel's inner planes held. The barriers use this stack's line-up, HSE06 edges for the channel, and dielectric-dependent PBE0 edges for the vibrating glass. The channel is two mirrored halves, whose backs are capped with hydrogen and face each other across a gap.", "check_against_measurements": {"summary": "Barriers for holes were compared with 18 photoemission values from three groups, mostly of simple oxides on GaN. A change of insulator within one group's values was 0.63 eV off, against 1.03 eV for predicting no change, but among the metal oxides alone it was hardly better than predicting no change. Barriers for electrons failed the same check (1.6 eV off, no better than no change), and oxynitrides, the interface's own dipole and the other properties are unchecked.", "properties": {"barrier for holes": {"bar": "missed, with an error in a change of 0.63 eV, where 0.5 was allowed and predicting no change gives 1.03", "least_change_taken_as_resolved": "0.65 eV"}}, "failed": {"barrier for electrons": "an error in a change of 1.63 eV, against a bar of 0.50 and 1.60 for predicting no change"}}, "known_limit": "Against 12 measured cases on GaN and SiC, ten of this method's conduction edges were within about 0.8 eV, as often high as low. MgO's was about 3 eV too low, and that of an oxide of Al and Ti 1.5 eV too high. So a change in the barrier for electrons between insulators was no better than predicting none.", "caveats": ["By our own rule, a cell is partly crystallised if its cations' strongest Bragg peak is over half a perfect crystal's. Glassy ones have 0.15 to 0.4 of it, and some lie between.", "The hybrid's gaps of these glasses can miss those of real films by about 2 eV either way. Silica's is 9.9 eV against a measured 8.9 (Afanas'ev and Stesmans, 2000), and MgO's barriers on GaN are 2.3 eV for holes and 0.1 for electrons, against a measured 1.2 and 2.8 (Supardan and colleagues, 2019)."], "against_photoemission": "This very pair wasn't compared. In the check's Al₂O₃ on GaN, the insulator's conduction edge over the channel's valence edge is 0.13 eV above the median of 3 series of measurements (whose values span 0.8 eV), and the barrier for holes is within 0.1 eV of the median of 2 series of measurements (whose values span 0.8 eV). In the check's Al₀.₆₄Ti₀.₃₆O₁.₆₈ on GaN, the insulator's conduction edge over the channel's valence edge is 1.55 eV above one group's measured value, and the barrier for holes is 0.66 eV above one group's measured value. This design may miss by another amount.", "quench_ps": 13.8, "partly_crystallised": false, "strongest_bragg_peak_of_the_cations": 0.261, "barriers_ev": {"electrons": 2.387, "holes": 2.108}, "r2scan_gap_at_one_k_point_ev": 2.138, "largest_force_left_ev_angstrom": 0.155, "structure_from_learned_potential": {"lattice_angstrom": [[9.567, 5.524, 0.0], [-9.567, 5.524, 0.0], [0.0, 0.0, 45.115]], "sites_fractional": [["Ga", 0.0011, 0.5046, 0.6235], ["Ga", 0.1671, 0.8382, 0.6202], ["Ga", 0.0054, 0.011, 0.6205], ["Ga", 0.1734, 0.3378, 0.6222], ["Ga", 0.3346, 0.6691, 0.6191], ["Ga", 0.3398, 0.1644, 0.6229], ["Ga", 0.5017, 0.5064, 0.6227], ["Ga", 0.6658, 0.8392, 0.6205], ["Ga", 0.4992, 0.9992, 0.6189], ["Ga", 0.6682, 0.336, 0.6224], ["Ga", 0.8333, 0.6745, 0.6213], ["Ga", 0.8332, 0.1722, 0.623], ["N", 0.1647, 0.669, 0.608], ["N", 0.3328, 0.0002, 0.6056], ["N", 0.1755, 0.1719, 0.608], ["N", 0.3354, 0.5018, 0.6069], ["N", 0.5003, 0.8342, 0.6052], ["N", 0.5017, 0.3381, 0.6091], ["N", 0.6669, 0.6707, 0.6073], ["N", 0.8366, 0.0076, 0.6083], ["N", 0.6673, 0.1693, 0.6073], ["N", 0.8342, 0.5057, 0.6087], ["N", 0.0001, 0.8397, 0.6073], ["N", 0.0038, 0.3375, 0.6091], ["Ga", 0.1659, 0.6665, 0.5644], ["Ga", 0.3332, 0.0003, 0.5634], ["Ga", 0.1688, 0.1676, 0.5645], ["Ga", 0.3337, 0.4995, 0.5641], ["Ga", 0.5002, 0.8332, 0.5631], ["Ga", 0.5001, 0.3341, 0.5651], ["Ga", 0.6663, 0.6668, 0.5643], ["Ga", 0.8338, 0.0014, 0.5645], ["Ga", 0.6671, 0.1673, 0.5642], ["Ga", 0.8335, 0.5008, 0.5649], ["Ga", 0.9999, 0.834, 0.5641], ["Ga", 0.0006, 0.334, 0.5652], ["N", 0.0, 0.5, 0.5502], ["N", 0.1667, 0.8333, 0.5502], ["N", 0.0, 0.0, 0.5502], ["N", 0.1667, 0.3333, 0.5502], ["N", 0.3333, 0.6667, 0.5502], ["N", 0.3333, 0.1667, 0.5502], ["N", 0.5, 0.5, 0.5502], ["N", 0.6667, 0.8333, 0.5502], ["N", 0.5, 0.0, 0.5502], ["N", 0.6667, 0.3333, 0.5502], ["N", 0.8333, 0.6667, 0.5502], ["N", 0.8333, 0.1667, 0.5502], ["Ga", 0.0, 0.5, 0.5068], ["Ga", 0.1667, 0.8333, 0.5068], ["Ga", 0.0, 0.0, 0.5068], ["Ga", 0.1667, 0.3333, 0.5068], ["Ga", 0.3333, 0.6667, 0.5068], ["Ga", 0.3333, 0.1667, 0.5068], ["Ga", 0.5, 0.5, 0.5068], ["Ga", 0.6667, 0.8333, 0.5068], ["Ga", 0.5, 0.0, 0.5068], ["Ga", 0.6667, 0.3333, 0.5068], ["Ga", 0.8333, 0.6667, 0.5068], ["Ga", 0.8333, 0.1667, 0.5068], ["N", 0.1667, 0.6667, 0.4926], ["N", 0.3333, 1.0, 0.4926], ["N", 0.1667, 0.1667, 0.4926], ["N", 0.3333, 0.5, 0.4926], ["N", 0.5, 0.8333, 0.4926], ["N", 0.5, 0.3333, 0.4926], ["N", 0.6667, 0.6667, 0.4926], ["N", 0.8333, 1.0, 0.4926], ["N", 0.6667, 0.1667, 0.4926], ["N", 0.8333, 0.5, 0.4926], ["N", 0.0, 0.8333, 0.4926], ["N", 1.0, 0.3333, 0.4926], ["Ga", 0.1667, 0.6667, 0.4492], ["Ga", 0.3333, 1.0, 0.4492], ["Ga", 0.1667, 0.1667, 0.4492], ["Ga", 0.3333, 0.5, 0.4492], ["Ga", 0.5, 0.8333, 0.4492], ["Ga", 0.5, 0.3333, 0.4492], ["Ga", 0.6667, 0.6667, 0.4492], ["Ga", 0.8333, 1.0, 0.4492], ["Ga", 0.6667, 0.1667, 0.4492], ["Ga", 0.8333, 0.5, 0.4492], ["Ga", 0.0, 0.8333, 0.4492], ["Ga", 1.0, 0.3333, 0.4492], ["N", 0.0, 0.5, 0.435], ["N", 0.1667, 0.8333, 0.435], ["N", 0.0, 0.0, 0.435], ["N", 0.1667, 0.3333, 0.435], ["N", 0.3333, 0.6667, 0.435], ["N", 0.3333, 0.1667, 0.435], ["N", 0.5, 0.5, 0.435], ["N", 0.6667, 0.8333, 0.435], ["N", 0.5, 0.0, 0.435], ["N", 0.6667, 0.3333, 0.435], ["N", 0.8333, 0.6667, 0.435], ["N", 0.8333, 0.1667, 0.435], ["Ga", 0.0, 0.5, 0.3916], ["Ga", 0.1667, 0.8333, 0.3916], ["Ga", 0.0, 0.0, 0.3916], ["Ga", 0.1667, 0.3333, 0.3916], ["Ga", 0.3333, 0.6667, 0.3916], ["Ga", 0.3333, 0.1667, 0.3916], ["Ga", 0.5, 0.5, 0.3916], ["Ga", 0.6667, 0.8333, 0.3916], ["Ga", 0.5, 0.0, 0.3916], ["Ga", 0.6667, 0.3333, 0.3916], ["Ga", 0.8333, 0.6667, 0.3916], ["Ga", 0.8333, 0.1667, 0.3916], ["N", 0.1667, 0.6667, 0.3775], ["N", 0.3333, 1.0, 0.3775], ["N", 0.1667, 0.1667, 0.3775], ["N", 0.3333, 0.5, 0.3775], ["N", 0.5, 0.8333, 0.3775], ["N", 0.5, 0.3333, 0.3775], ["N", 0.6667, 0.6667, 0.3775], ["N", 0.8333, 1.0, 0.3775], ["N", 0.6667, 0.1667, 0.3775], ["N", 0.8333, 0.5, 0.3775], ["N", 0.0, 0.8333, 0.3775], ["N", 1.0, 0.3333, 0.3775], ["H", 0.3333, 1.0, 0.3548], ["H", 0.1667, 0.1667, 0.3548], ["H", 0.3333, 0.5, 0.3548], ["H", 0.5, 0.8333, 0.3548], ["H", 0.6667, 0.6667, 0.3548], ["H", 0.6667, 0.1667, 0.3548], ["H", 0.8333, 0.5, 0.3548], ["H", 0.0, 0.8333, 0.3548], ["H", 1.0, 0.3333, 0.3548], ["Ga", 0.0011, 0.4954, 0.9988], ["Ga", 0.1597, 0.8346, 0.9967], ["Ga", 0.9923, 0.9924, 0.0018], ["Ga", 0.1713, 0.3302, 0.0028], ["Ga", 0.3334, 0.6695, 0.9985], ["Ga", 0.3274, 0.1607, 0.9995], ["Ga", 0.4919, 0.4957, 0.9982], ["Ga", 0.6614, 0.8348, 0.001], ["Ga", 0.4878, 0.9956, 0.0031], ["Ga", 0.6636, 0.3241, 0.9992], ["Ga", 0.8193, 0.6533, 0.998], ["Ga", 0.831, 0.1624, 0.0034], ["N", 0.1635, 0.6668, 0.0118], ["N", 0.322, 0.9939, 0.0157], ["N", 0.1613, 0.1589, 0.0151], ["N", 0.3326, 0.5028, 0.0145], ["N", 0.4961, 0.8321, 0.0153], ["N", 0.4996, 0.3325, 0.0128], ["N", 0.6599, 0.6644, 0.0127], ["N", 0.8288, 0.9962, 0.0159], ["N", 0.6619, 0.1608, 0.0151], ["N", 0.832, 0.4937, 0.0125], ["N", 0.9875, 0.8209, 0.0134], ["N", 0.0007, 0.3311, 0.0148], ["Ga", 0.1667, 0.6676, 0.0562], ["Ga", 0.3307, 0.9988, 0.0579], ["Ga", 0.1663, 0.1652, 0.058], ["Ga", 0.3344, 0.5017, 0.0576], ["Ga", 0.4994, 0.8329, 0.058], ["Ga", 0.4998, 0.3332, 0.0566], ["Ga", 0.6662, 0.6662, 0.0568], ["Ga", 0.8329, 0.9991, 0.0585], ["Ga", 0.6658, 0.1663, 0.0582], ["Ga", 0.8336, 0.4995, 0.0567], ["Ga", 0.9988, 0.8309, 0.0568], ["Ga", 0.0007, 0.334, 0.058], ["N", 0.0, 0.5, 0.0718], ["N", 0.1667, 0.8333, 0.0718], ["N", 0.0, 0.0, 0.0718], ["N", 0.1667, 0.3333, 0.0718], ["N", 0.3333, 0.6667, 0.0718], ["N", 0.3333, 0.1667, 0.0718], ["N", 0.5, 0.5, 0.0718], ["N", 0.6667, 0.8333, 0.0718], ["N", 0.5, 0.0, 0.0718], ["N", 0.6667, 0.3333, 0.0718], ["N", 0.8333, 0.6667, 0.0718], ["N", 0.8333, 0.1667, 0.0718], ["Ga", 0.0, 0.5, 0.1151], ["Ga", 0.1667, 0.8333, 0.1151], ["Ga", 0.0, 0.0, 0.1151], ["Ga", 0.1667, 0.3333, 0.1151], ["Ga", 0.3333, 0.6667, 0.1151], ["Ga", 0.3333, 0.1667, 0.1151], ["Ga", 0.5, 0.5, 0.1151], ["Ga", 0.6667, 0.8333, 0.1151], ["Ga", 0.5, 0.0, 0.1151], ["Ga", 0.6667, 0.3333, 0.1151], ["Ga", 0.8333, 0.6667, 0.1151], ["Ga", 0.8333, 0.1667, 0.1151], ["N", 0.1667, 0.6667, 0.1293], ["N", 0.3333, 1.0, 0.1293], ["N", 0.1667, 0.1667, 0.1293], ["N", 0.3333, 0.5, 0.1293], ["N", 0.5, 0.8333, 0.1293], ["N", 0.5, 0.3333, 0.1293], ["N", 0.6667, 0.6667, 0.1293], ["N", 0.8333, 1.0, 0.1293], ["N", 0.6667, 0.1667, 0.1293], ["N", 0.8333, 0.5, 0.1293], ["N", 0.0, 0.8333, 0.1293], ["N", 1.0, 0.3333, 0.1293], ["Ga", 0.1667, 0.6667, 0.1727], ["Ga", 0.3333, 1.0, 0.1727], ["Ga", 0.1667, 0.1667, 0.1727], ["Ga", 0.3333, 0.5, 0.1727], ["Ga", 0.5, 0.8333, 0.1727], ["Ga", 0.5, 0.3333, 0.1727], ["Ga", 0.6667, 0.6667, 0.1727], ["Ga", 0.8333, 1.0, 0.1727], ["Ga", 0.6667, 0.1667, 0.1727], ["Ga", 0.8333, 0.5, 0.1727], ["Ga", 0.0, 0.8333, 0.1727], ["Ga", 1.0, 0.3333, 0.1727], ["N", 0.0, 0.5, 0.1869], ["N", 0.1667, 0.8333, 0.1869], ["N", 0.0, 0.0, 0.1869], ["N", 0.1667, 0.3333, 0.1869], ["N", 0.3333, 0.6667, 0.1869], ["N", 0.3333, 0.1667, 0.1869], ["N", 0.5, 0.5, 0.1869], ["N", 0.6667, 0.8333, 0.1869], ["N", 0.5, 0.0, 0.1869], ["N", 0.6667, 0.3333, 0.1869], ["N", 0.8333, 0.6667, 0.1869], ["N", 0.8333, 0.1667, 0.1869], ["Ga", 0.0, 0.5, 0.2303], ["Ga", 0.1667, 0.8333, 0.2303], ["Ga", 0.0, 0.0, 0.2303], ["Ga", 0.1667, 0.3333, 0.2303], ["Ga", 0.3333, 0.6667, 0.2303], ["Ga", 0.3333, 0.1667, 0.2303], ["Ga", 0.5, 0.5, 0.2303], ["Ga", 0.6667, 0.8333, 0.2303], ["Ga", 0.5, 0.0, 0.2303], ["Ga", 0.6667, 0.3333, 0.2303], ["Ga", 0.8333, 0.6667, 0.2303], ["Ga", 0.8333, 0.1667, 0.2303], ["N", 0.1667, 0.6667, 0.2445], ["N", 0.3333, 1.0, 0.2445], ["N", 0.1667, 0.1667, 0.2445], ["N", 0.3333, 0.5, 0.2445], ["N", 0.5, 0.8333, 0.2445], ["N", 0.5, 0.3333, 0.2445], ["N", 0.6667, 0.6667, 0.2445], ["N", 0.8333, 1.0, 0.2445], ["N", 0.6667, 0.1667, 0.2445], ["N", 0.8333, 0.5, 0.2445], ["N", 0.0, 0.8333, 0.2445], ["N", 1.0, 0.3333, 0.2445], ["H", 0.3333, 1.0, 0.2671], ["H", 0.1667, 0.1667, 0.2671], ["H", 0.3333, 0.5, 0.2671], ["H", 0.5, 0.8333, 0.2671], ["H", 0.6667, 0.6667, 0.2671], ["H", 0.6667, 0.1667, 0.2671], ["H", 0.8333, 0.5, 0.2671], ["H", 0.0, 0.8333, 0.2671], ["H", 1.0, 0.3333, 0.2671], ["Al", 0.9424, 0.9696, 0.7903], ["O", 0.2889, 0.5419, 0.7997], ["O", 0.7403, 0.5795, 0.9583], ["Be", 0.8151, 0.9503, 0.9459], ["Be", 0.422, 0.3068, 0.7926], ["Al", 0.3457, 0.5264, 0.6827], ["O", 0.8504, 0.7856, 0.8562], ["Al", 0.2941, 0.6539, 0.9235], ["Al", 0.0191, 0.304, 0.9493], ["O", 0.837, 0.7315, 0.6618], ["Be", 0.805, 0.6764, 0.79], ["Al", 0.5259, 0.8916, 0.9425], ["O", 0.5445, 0.3168, 0.8108], ["O", 0.2627, 0.7619, 0.8183], ["Be", 0.3264, 0.9593, 0.6728], ["O", 0.8585, 0.1675, 0.7589], ["Be", 0.2174, 0.4269, 0.7282], ["O", 0.0402, 0.0746, 0.7603], ["Al", 0.5592, 0.1012, 0.8939], ["O", 0.1284, 0.257, 0.868], ["Be", 0.8834, 0.2826, 0.7992], ["O", 0.2784, 0.2693, 0.8041], ["Al", 0.1197, 0.0026, 0.7382], ["Al", 0.5004, 0.8242, 0.8707], ["O", 0.3422, 0.4174, 0.7131], ["Al", 0.2213, 0.7902, 0.7321], ["Al", 0.1964, 0.8332, 0.8441], ["O", 0.6171, 0.3924, 0.9044], ["O", 0.9992, 0.8711, 0.7137], ["O", 0.3802, 0.6584, 0.8543], ["O", 0.0108, 0.4586, 0.9577], ["Al", 0.2301, 0.1154, 0.8279], ["Be", 0.6502, 0.8808, 0.7943], ["O", 0.2614, 0.4878, 0.9155], ["O", 0.9538, 0.7779, 0.9111], ["Al", 0.6262, 0.7834, 0.7316], ["O", 0.6421, 0.7995, 0.8604], ["O", 0.6439, 0.0633, 0.9231], ["Al", 0.8205, 0.2996, 0.7465], ["Al", 0.3009, 0.1552, 0.8974], ["O", 0.8483, 0.1694, 0.9616], ["Be", 0.7375, 0.3972, 0.8816], ["O", 0.8828, 0.8108, 0.7699], ["Be", 0.6158, 0.5939, 0.9431], ["O", 0.6714, 0.3209, 0.6635], ["O", 0.6436, 0.5949, 0.8049], ["Al", 0.5952, 0.1982, 0.7953], ["O", 0.8741, 0.0536, 0.8618], ["O", 0.0397, 0.663, 0.7234], ["Al", 0.8763, 0.7175, 0.7346], ["O", 0.2118, 0.3422, 0.6629], ["O", 0.0201, 0.2882, 0.8117], ["O", 0.6471, 0.8394, 0.6608], ["O", 0.4562, 0.359, 0.7601], ["Be", 0.6787, 0.1448, 0.8483], ["O", 0.4701, 0.504, 0.957], ["Be", 0.822, 0.342, 0.6754], ["Al", 0.5913, 0.5318, 0.7668], ["O", 0.4924, 0.7149, 0.7038], ["Al", 0.0881, 0.7515, 0.8952], ["O", 0.6339, 0.6347, 0.9096], ["Be", 0.7205, 0.1763, 0.9467], ["Be", 0.793, 0.9005, 0.8458], ["O", 0.2061, 0.9197, 0.7543], ["Be", 0.5217, 0.233, 0.6768], ["O", 0.4471, 0.8012, 0.9081], ["O", 0.1804, 0.3292, 0.962], ["O", 0.3318, 0.8645, 0.7016], ["O", 0.9046, 0.6377, 0.8059], ["Al", 0.3875, 0.293, 0.7242], ["O", 0.6508, 0.2571, 0.7587], ["O", 0.6903, 0.2964, 0.9584], ["O", 0.6641, 0.87, 0.9598], ["O", 0.3698, 0.7162, 0.9588], ["O", 0.8745, 0.377, 0.7114], ["O", 0.0502, 0.0567, 0.8215], ["Al", 0.814, 0.107, 0.6967], ["O", 0.135, 0.6468, 0.9157], ["Be", 0.607, 0.4488, 0.8334], ["O", 0.1195, 0.0604, 0.9092], ["O", 0.717, 0.692, 0.716], ["O", 0.756, 0.951, 0.7163], ["O", 0.1414, 0.3434, 0.7553], ["Al", 0.0073, 0.8664, 0.6748], ["O", 0.5126, 0.4946, 0.8533], ["O", 0.3509, 0.3342, 0.9087], ["O", 0.2098, 0.9523, 0.8158], ["O", 0.4602, 0.0353, 0.7898], ["Al", 0.5335, 0.6508, 0.8364], ["O", 0.0178, 0.2554, 0.9132], ["O", 0.1586, 0.8657, 0.6611], ["O", 0.506, 0.2421, 0.7109], ["O", 0.1904, 0.5202, 0.7072], ["Be", 0.7212, 0.0318, 0.7435], ["O", 0.241, 0.8882, 0.8803], ["Be", 0.5881, 0.1883, 0.7288], ["O", 0.3778, 0.1361, 0.6619], ["O", 0.9493, 0.9644, 0.9616], ["Al", 0.0103, 0.1747, 0.8398], ["O", 0.0372, 0.6847, 0.8584], ["Al", 0.1861, 0.361, 0.7929], ["Al", 0.8785, 0.6476, 0.8439], ["Al", 0.797, 0.776, 0.8947], ["Al", 0.6639, 0.7015, 0.678], ["Be", 0.008, 0.1916, 0.7458], ["Al", 0.2965, 0.8933, 0.7884], ["Al", 0.1254, 0.1886, 0.6859], ["O", 0.8658, 0.4702, 0.9108], ["Be", 0.3204, 0.4085, 0.9386], ["Be", 0.0013, 0.5228, 0.9275], ["O", 0.6802, 0.1237, 0.7187], ["Al", 0.051, 0.9236, 0.9369], ["Be", 0.1695, 0.3501, 0.8964], ["O", 0.3344, 0.6566, 0.6595], ["O", 0.9677, 0.4886, 0.6639], ["O", 0.6939, 0.2425, 0.874], ["O", 0.7891, 0.9295, 0.8099], ["Al", 0.4104, 0.6874, 0.776], ["O", 0.5163, 0.633, 0.7562], ["O", 0.9029, 0.4099, 0.7782], ["Al", 0.5139, 0.4618, 0.8918], ["O", 0.8371, 0.9382, 0.9122], ["Be", 0.401, 0.0777, 0.9464], ["O", 0.7691, 0.5617, 0.7592], ["O", 0.7413, 0.4842, 0.8528], ["O", 0.1362, 0.8545, 0.9573], ["O", 0.33, 0.1488, 0.9603], ["O", 0.3243, 0.1639, 0.8596], ["O", 0.6236, 0.8966, 0.7615], ["O", 0.2212, 0.1457, 0.714], ["Be", 0.3012, 0.6501, 0.8257], ["O", 0.9956, 0.1882, 0.7088], ["O", 0.5517, 0.9985, 0.8617], ["O", 0.7351, 0.1987, 0.816], ["O", 0.4212, 0.1046, 0.9123], ["Be", 0.869, 0.5245, 0.7825], ["Al", 0.0351, 0.5253, 0.7011], ["Al", 0.4476, 0.8152, 0.6798], ["O", 0.5185, 0.7604, 0.8077], ["Al", 0.9819, 0.0974, 0.8952], ["O", 0.3109, 0.7602, 0.7615], ["O", 0.0329, 0.0331, 0.6628], ["O", 0.4597, 0.9547, 0.6579], ["Al", 0.7294, 0.4405, 0.935], ["O", 0.5135, 0.5429, 0.6639], ["O", 0.8266, 0.1963, 0.6637], ["O", 0.4659, 0.9936, 0.9626]]}, "structure_after_r2scan": {"lattice_angstrom": [[9.567, 5.524, 0.0], [-9.567, 5.524, 0.0], [0.0, 0.0, 45.115]], "sites_fractional": [["Ga", 0.003, 0.5042, 0.6239], ["Ga", 0.1695, 0.8387, 0.6206], ["Ga", 0.0072, 0.0105, 0.6209], ["Ga", 0.1754, 0.3375, 0.6224], ["Ga", 0.336, 0.6689, 0.6194], ["Ga", 0.3424, 0.1653, 0.6233], ["Ga", 0.5034, 0.5067, 0.6227], ["Ga", 0.6669, 0.8393, 0.6205], ["Ga", 0.5006, 0.9993, 0.6188], ["Ga", 0.6706, 0.3363, 0.6228], ["Ga", 0.8349, 0.6749, 0.6216], ["Ga", 0.835, 0.1722, 0.6232], ["N", 0.1663, 0.6693, 0.6082], ["N", 0.3344, 0.001, 0.6057], ["N", 0.1769, 0.1716, 0.6081], ["N", 0.337, 0.5019, 0.6069], ["N", 0.5014, 0.8341, 0.6051], ["N", 0.5043, 0.3387, 0.6092], ["N", 0.6689, 0.6713, 0.6073], ["N", 0.8384, 0.0075, 0.6084], ["N", 0.6692, 0.1696, 0.6075], ["N", 0.8363, 0.5062, 0.609], ["N", 0.002, 0.8396, 0.6075], ["N", 0.0056, 0.3375, 0.6091], ["Ga", 0.1659, 0.6667, 0.5646], ["Ga", 0.3332, 0.0004, 0.5636], ["Ga", 0.169, 0.1678, 0.5647], ["Ga", 0.334, 0.4997, 0.5641], ["Ga", 0.5002, 0.8333, 0.5631], ["Ga", 0.5004, 0.334, 0.5653], ["Ga", 0.6666, 0.6668, 0.5643], ["Ga", 0.834, 0.0015, 0.5647], ["Ga", 0.6674, 0.1673, 0.5644], ["Ga", 0.8337, 0.5008, 0.5651], ["Ga", 0.0001, 0.834, 0.5642], ["Ga", 0.001, 0.334, 0.5653], ["N", 0.0, 0.5, 0.5502], ["N", 0.1667, 0.8333, 0.5502], ["N", 0.0, 0.0, 0.5502], ["N", 0.1667, 0.3333, 0.5502], ["N", 0.3333, 0.6667, 0.5502], ["N", 0.3333, 0.1667, 0.5502], ["N", 0.5, 0.5, 0.5502], ["N", 0.6667, 0.8333, 0.5502], ["N", 0.5, 0.0, 0.5502], ["N", 0.6667, 0.3333, 0.5502], ["N", 0.8333, 0.6667, 0.5502], ["N", 0.8333, 0.1667, 0.5502], ["Ga", 0.0, 0.5, 0.5068], ["Ga", 0.1667, 0.8333, 0.5068], ["Ga", 0.0, 0.0, 0.5068], ["Ga", 0.1667, 0.3333, 0.5068], ["Ga", 0.3333, 0.6667, 0.5068], ["Ga", 0.3333, 0.1667, 0.5068], ["Ga", 0.5, 0.5, 0.5068], ["Ga", 0.6667, 0.8333, 0.5068], ["Ga", 0.5, 0.0, 0.5068], ["Ga", 0.6667, 0.3333, 0.5068], ["Ga", 0.8333, 0.6667, 0.5068], ["Ga", 0.8333, 0.1667, 0.5068], ["N", 0.1667, 0.6667, 0.4926], ["N", 0.3333, 1.0, 0.4926], ["N", 0.1667, 0.1667, 0.4926], ["N", 0.3333, 0.5, 0.4926], ["N", 0.5, 0.8333, 0.4926], ["N", 0.5, 0.3333, 0.4926], ["N", 0.6667, 0.6667, 0.4926], ["N", 0.8333, 1.0, 0.4926], ["N", 0.6667, 0.1667, 0.4926], ["N", 0.8333, 0.5, 0.4926], ["N", 0.0, 0.8333, 0.4926], ["N", 1.0, 0.3333, 0.4926], ["Ga", 0.1667, 0.6667, 0.4492], ["Ga", 0.3333, 1.0, 0.4492], ["Ga", 0.1667, 0.1667, 0.4492], ["Ga", 0.3333, 0.5, 0.4492], ["Ga", 0.5, 0.8333, 0.4492], ["Ga", 0.5, 0.3333, 0.4492], ["Ga", 0.6667, 0.6667, 0.4492], ["Ga", 0.8333, 1.0, 0.4492], ["Ga", 0.6667, 0.1667, 0.4492], ["Ga", 0.8333, 0.5, 0.4492], ["Ga", 0.0, 0.8333, 0.4492], ["Ga", 1.0, 0.3333, 0.4492], ["N", 0.0, 0.5, 0.435], ["N", 0.1667, 0.8333, 0.435], ["N", 0.0, 0.0, 0.435], ["N", 0.1667, 0.3333, 0.435], ["N", 0.3333, 0.6667, 0.435], ["N", 0.3333, 0.1667, 0.435], ["N", 0.5, 0.5, 0.435], ["N", 0.6667, 0.8333, 0.435], ["N", 0.5, 0.0, 0.435], ["N", 0.6667, 0.3333, 0.435], ["N", 0.8333, 0.6667, 0.435], ["N", 0.8333, 0.1667, 0.435], ["Ga", 0.0, 0.5, 0.3916], ["Ga", 0.1667, 0.8333, 0.3916], ["Ga", 0.0, 0.0, 0.3916], ["Ga", 0.1667, 0.3333, 0.3916], ["Ga", 0.3333, 0.6667, 0.3916], ["Ga", 0.3333, 0.1667, 0.3916], ["Ga", 0.5, 0.5, 0.3916], ["Ga", 0.6667, 0.8333, 0.3916], ["Ga", 0.5, 0.0, 0.3916], ["Ga", 0.6667, 0.3333, 0.3916], ["Ga", 0.8333, 0.6667, 0.3916], ["Ga", 0.8333, 0.1667, 0.3916], ["N", 0.1667, 0.6667, 0.3775], ["N", 0.3333, 1.0, 0.3775], ["N", 0.1667, 0.1667, 0.3775], ["N", 0.3333, 0.5, 0.3775], ["N", 0.5, 0.8333, 0.3775], ["N", 0.5, 0.3333, 0.3775], ["N", 0.6667, 0.6667, 0.3775], ["N", 0.8333, 1.0, 0.3775], ["N", 0.6667, 0.1667, 0.3775], ["N", 0.8333, 0.5, 0.3775], ["N", 0.0, 0.8333, 0.3775], ["N", 1.0, 0.3333, 0.3775], ["H", 0.3333, 1.0, 0.3548], ["H", 0.1667, 0.1667, 0.3548], ["H", 0.3333, 0.5, 0.3548], ["H", 0.5, 0.8333, 0.3548], ["H", 0.6667, 0.6667, 0.3548], ["H", 0.6667, 0.1667, 0.3548], ["H", 0.8333, 0.5, 0.3548], ["H", 0.0, 0.8333, 0.3548], ["H", 1.0, 0.3333, 0.3548], ["Ga", 0.0028, 0.4957, 0.9992], ["Ga", 0.1609, 0.8356, 0.9968], ["Ga", 0.9933, 0.992, 0.0017], ["Ga", 0.1727, 0.3298, 0.0027], ["Ga", 0.3344, 0.6696, 0.9985], ["Ga", 0.3304, 0.1617, 0.9997], ["Ga", 0.493, 0.4961, 0.9983], ["Ga", 0.663, 0.8347, 0.0011], ["Ga", 0.489, 0.9953, 0.0032], ["Ga", 0.6645, 0.3243, 0.9993], ["Ga", 0.8206, 0.6533, 0.9982], ["Ga", 0.8323, 0.1629, 0.0038], ["N", 0.1651, 0.6677, 0.0119], ["N", 0.3236, 0.9942, 0.0158], ["N", 0.1628, 0.1586, 0.015], ["N", 0.3332, 0.5027, 0.0144], ["N", 0.4974, 0.8319, 0.0153], ["N", 0.5016, 0.3338, 0.0132], ["N", 0.6612, 0.6645, 0.0129], ["N", 0.8302, 0.9964, 0.016], ["N", 0.663, 0.1611, 0.0152], ["N", 0.8332, 0.4936, 0.0126], ["N", 0.9885, 0.821, 0.0135], ["N", 0.0025, 0.3314, 0.015], ["Ga", 0.167, 0.6679, 0.0561], ["Ga", 0.3309, 0.999, 0.058], ["Ga", 0.1665, 0.1651, 0.0579], ["Ga", 0.3343, 0.5016, 0.0575], ["Ga", 0.4995, 0.8328, 0.058], ["Ga", 0.5003, 0.3337, 0.0568], ["Ga", 0.6661, 0.6662, 0.0568], ["Ga", 0.833, 0.9991, 0.0585], ["Ga", 0.6658, 0.1663, 0.0582], ["Ga", 0.8337, 0.4995, 0.0567], ["Ga", 0.9988, 0.8308, 0.0568], ["Ga", 0.001, 0.334, 0.058], ["N", 0.0, 0.5, 0.0718], ["N", 0.1667, 0.8333, 0.0718], ["N", 0.0, 0.0, 0.0718], ["N", 0.1667, 0.3333, 0.0718], ["N", 0.3333, 0.6667, 0.0718], ["N", 0.3333, 0.1667, 0.0718], ["N", 0.5, 0.5, 0.0718], ["N", 0.6667, 0.8333, 0.0718], ["N", 0.5, 0.0, 0.0718], ["N", 0.6667, 0.3333, 0.0718], ["N", 0.8333, 0.6667, 0.0718], ["N", 0.8333, 0.1667, 0.0718], ["Ga", 0.0, 0.5, 0.1151], ["Ga", 0.1667, 0.8333, 0.1151], ["Ga", 0.0, 0.0, 0.1151], ["Ga", 0.1667, 0.3333, 0.1151], ["Ga", 0.3333, 0.6667, 0.1151], ["Ga", 0.3333, 0.1667, 0.1151], ["Ga", 0.5, 0.5, 0.1151], ["Ga", 0.6667, 0.8333, 0.1151], ["Ga", 0.5, 0.0, 0.1151], ["Ga", 0.6667, 0.3333, 0.1151], ["Ga", 0.8333, 0.6667, 0.1151], ["Ga", 0.8333, 0.1667, 0.1151], ["N", 0.1667, 0.6667, 0.1293], ["N", 0.3333, 1.0, 0.1293], ["N", 0.1667, 0.1667, 0.1293], ["N", 0.3333, 0.5, 0.1293], ["N", 0.5, 0.8333, 0.1293], ["N", 0.5, 0.3333, 0.1293], ["N", 0.6667, 0.6667, 0.1293], ["N", 0.8333, 1.0, 0.1293], ["N", 0.6667, 0.1667, 0.1293], ["N", 0.8333, 0.5, 0.1293], ["N", 0.0, 0.8333, 0.1293], ["N", 1.0, 0.3333, 0.1293], ["Ga", 0.1667, 0.6667, 0.1727], ["Ga", 0.3333, 1.0, 0.1727], ["Ga", 0.1667, 0.1667, 0.1727], ["Ga", 0.3333, 0.5, 0.1727], ["Ga", 0.5, 0.8333, 0.1727], ["Ga", 0.5, 0.3333, 0.1727], ["Ga", 0.6667, 0.6667, 0.1727], ["Ga", 0.8333, 1.0, 0.1727], ["Ga", 0.6667, 0.1667, 0.1727], ["Ga", 0.8333, 0.5, 0.1727], ["Ga", 0.0, 0.8333, 0.1727], ["Ga", 1.0, 0.3333, 0.1727], ["N", 0.0, 0.5, 0.1869], ["N", 0.1667, 0.8333, 0.1869], ["N", 0.0, 0.0, 0.1869], ["N", 0.1667, 0.3333, 0.1869], ["N", 0.3333, 0.6667, 0.1869], ["N", 0.3333, 0.1667, 0.1869], ["N", 0.5, 0.5, 0.1869], ["N", 0.6667, 0.8333, 0.1869], ["N", 0.5, 0.0, 0.1869], ["N", 0.6667, 0.3333, 0.1869], ["N", 0.8333, 0.6667, 0.1869], ["N", 0.8333, 0.1667, 0.1869], ["Ga", 0.0, 0.5, 0.2303], ["Ga", 0.1667, 0.8333, 0.2303], ["Ga", 0.0, 0.0, 0.2303], ["Ga", 0.1667, 0.3333, 0.2303], ["Ga", 0.3333, 0.6667, 0.2303], ["Ga", 0.3333, 0.1667, 0.2303], ["Ga", 0.5, 0.5, 0.2303], ["Ga", 0.6667, 0.8333, 0.2303], ["Ga", 0.5, 0.0, 0.2303], ["Ga", 0.6667, 0.3333, 0.2303], ["Ga", 0.8333, 0.6667, 0.2303], ["Ga", 0.8333, 0.1667, 0.2303], ["N", 0.1667, 0.6667, 0.2445], ["N", 0.3333, 1.0, 0.2445], ["N", 0.1667, 0.1667, 0.2445], ["N", 0.3333, 0.5, 0.2445], ["N", 0.5, 0.8333, 0.2445], ["N", 0.5, 0.3333, 0.2445], ["N", 0.6667, 0.6667, 0.2445], ["N", 0.8333, 1.0, 0.2445], ["N", 0.6667, 0.1667, 0.2445], ["N", 0.8333, 0.5, 0.2445], ["N", 0.0, 0.8333, 0.2445], ["N", 1.0, 0.3333, 0.2445], ["H", 0.3333, 1.0, 0.2671], ["H", 0.1667, 0.1667, 0.2671], ["H", 0.3333, 0.5, 0.2671], ["H", 0.5, 0.8333, 0.2671], ["H", 0.6667, 0.6667, 0.2671], ["H", 0.6667, 0.1667, 0.2671], ["H", 0.8333, 0.5, 0.2671], ["H", 0.0, 0.8333, 0.2671], ["H", 1.0, 0.3333, 0.2671], ["Al", 0.946, 0.9734, 0.7903], ["O", 0.2939, 0.5441, 0.8001], ["O", 0.7421, 0.5791, 0.9586], ["Be", 0.8153, 0.9453, 0.9457], ["Be", 0.4281, 0.3085, 0.7933], ["Al", 0.3493, 0.5256, 0.683], ["O", 0.8579, 0.7855, 0.856], ["Al", 0.2978, 0.6527, 0.9234], ["Al", 0.0195, 0.3033, 0.9496], ["O", 0.8388, 0.7325, 0.6621], ["Be", 0.8059, 0.6783, 0.791], ["Al", 0.5274, 0.8897, 0.9426], ["O", 0.5505, 0.3173, 0.8115], ["O", 0.2709, 0.7648, 0.8194], ["Be", 0.3312, 0.9581, 0.6733], ["O", 0.8654, 0.1645, 0.7577], ["Be", 0.2256, 0.4249, 0.7284], ["O", 0.0475, 0.0736, 0.7603], ["Al", 0.5629, 0.0988, 0.8942], ["O", 0.1294, 0.2604, 0.8687], ["Be", 0.8928, 0.2999, 0.8026], ["O", 0.2851, 0.2732, 0.8048], ["Al", 0.1265, 0.0016, 0.7384], ["Al", 0.5075, 0.8222, 0.8708], ["O", 0.3492, 0.4151, 0.713], ["Al", 0.2305, 0.7919, 0.7325], ["Al", 0.2027, 0.8357, 0.8446], ["O", 0.624, 0.3945, 0.9045], ["O", 0.0023, 0.868, 0.7145], ["O", 0.3886, 0.6568, 0.8545], ["O", 0.0153, 0.4598, 0.9582], ["Al", 0.2346, 0.1172, 0.8283], ["Be", 0.6545, 0.8837, 0.7945], ["O", 0.2596, 0.4844, 0.9154], ["O", 0.9561, 0.7775, 0.9111], ["Al", 0.6259, 0.7836, 0.7316], ["O", 0.6502, 0.7979, 0.8609], ["O", 0.6467, 0.0614, 0.9236], ["Al", 0.8301, 0.2997, 0.7474], ["Al", 0.3058, 0.1571, 0.898], ["O", 0.8501, 0.1704, 0.9623], ["Be", 0.7439, 0.3965, 0.8824], ["O", 0.8812, 0.8122, 0.7706], ["Be", 0.6184, 0.5952, 0.9435], ["O", 0.6771, 0.3212, 0.6639], ["O", 0.6462, 0.6006, 0.8045], ["Al", 0.6026, 0.1999, 0.7958], ["O", 0.8788, 0.0545, 0.8619], ["O", 0.0557, 0.6628, 0.7234], ["Al", 0.8712, 0.7227, 0.7356], ["O", 0.2171, 0.3402, 0.6628], ["O", 0.0266, 0.2947, 0.8127], ["O", 0.6458, 0.8387, 0.6606], ["O", 0.4617, 0.3589, 0.7607], ["Be", 0.685, 0.145, 0.8491], ["O", 0.4721, 0.506, 0.9573], ["Be", 0.8281, 0.3424, 0.676], ["Al", 0.5937, 0.5338, 0.7668], ["O", 0.4946, 0.7131, 0.7036], ["Al", 0.0911, 0.7516, 0.8953], ["O", 0.6369, 0.6355, 0.9099], ["Be", 0.7223, 0.1751, 0.9472], ["Be", 0.7987, 0.9026, 0.8457], ["O", 0.2135, 0.9209, 0.7548], ["Be", 0.5274, 0.2336, 0.6773], ["O", 0.4511, 0.7991, 0.9081], ["O", 0.1802, 0.3256, 0.9619], ["O", 0.3413, 0.8677, 0.702], ["O", 0.9069, 0.6384, 0.8058], ["Al", 0.3934, 0.2911, 0.7246], ["O", 0.6594, 0.2559, 0.7592], ["O", 0.6932, 0.2964, 0.9586], ["O", 0.6656, 0.868, 0.9599], ["O", 0.3712, 0.7157, 0.9588], ["O", 0.8824, 0.3762, 0.712], ["O", 0.0552, 0.0607, 0.8214], ["Al", 0.821, 0.1081, 0.697], ["O", 0.1396, 0.6483, 0.916], ["Be", 0.6109, 0.4397, 0.8356], ["O", 0.1228, 0.0634, 0.9098], ["O", 0.7163, 0.6919, 0.7161], ["O", 0.7589, 0.949, 0.7159], ["O", 0.1484, 0.3422, 0.7556], ["Al", 0.0101, 0.864, 0.6754], ["O", 0.5217, 0.4945, 0.8538], ["O", 0.3616, 0.3351, 0.9101], ["O", 0.2148, 0.9541, 0.8164], ["O", 0.4672, 0.0371, 0.7913], ["Al", 0.5428, 0.6497, 0.8359], ["O", 0.012, 0.2554, 0.9133], ["O", 0.1623, 0.8654, 0.6616], ["O", 0.5121, 0.2409, 0.7115], ["O", 0.1969, 0.5153, 0.7071], ["Be", 0.7263, 0.0313, 0.7431], ["O", 0.2426, 0.8908, 0.8809], ["Be", 0.5954, 0.187, 0.7292], ["O", 0.3833, 0.1382, 0.6622], ["O", 0.9488, 0.9613, 0.9617], ["Al", 0.0148, 0.1771, 0.84], ["O", 0.0438, 0.6836, 0.8585], ["Al", 0.1917, 0.3638, 0.7932], ["Al", 0.8856, 0.6473, 0.8439], ["Al", 0.7982, 0.7759, 0.8939], ["Al", 0.6643, 0.7022, 0.6782], ["Be", 0.0148, 0.1901, 0.7455], ["Al", 0.3037, 0.8953, 0.7891], ["Al", 0.1326, 0.1873, 0.6859], ["O", 0.871, 0.4703, 0.9114], ["Be", 0.3227, 0.4052, 0.9383], ["Be", 0.0064, 0.5245, 0.928], ["O", 0.6842, 0.1218, 0.7185], ["Al", 0.0516, 0.9234, 0.9366], ["Be", 0.1578, 0.3549, 0.8959], ["O", 0.3378, 0.656, 0.6596], ["O", 0.9731, 0.4877, 0.6643], ["O", 0.6989, 0.2412, 0.875], ["O", 0.7937, 0.9339, 0.8103], ["Al", 0.4153, 0.6893, 0.7767], ["O", 0.5166, 0.6328, 0.7562], ["O", 0.9092, 0.4136, 0.779], ["Al", 0.519, 0.4621, 0.8924], ["O", 0.8408, 0.9377, 0.9121], ["Be", 0.4082, 0.0809, 0.9467], ["O", 0.7723, 0.5636, 0.7591], ["O", 0.7503, 0.4828, 0.8532], ["O", 0.1414, 0.8617, 0.9577], ["O", 0.3439, 0.158, 0.9607], ["O", 0.3275, 0.167, 0.8602], ["O", 0.6278, 0.8975, 0.7616], ["O", 0.2274, 0.1434, 0.714], ["Be", 0.3092, 0.6521, 0.8263], ["O", 0.003, 0.1861, 0.7087], ["O", 0.5582, 0.9969, 0.8622], ["O", 0.7432, 0.2051, 0.8173], ["O", 0.4263, 0.1053, 0.9126], ["Be", 0.8741, 0.5291, 0.7817], ["Al", 0.0434, 0.5244, 0.7014], ["Al", 0.454, 0.8158, 0.6794], ["O", 0.5244, 0.7623, 0.8081], ["Al", 0.985, 0.0992, 0.8954], ["O", 0.319, 0.7645, 0.7624], ["O", 0.0374, 0.0309, 0.6631], ["O", 0.4611, 0.9529, 0.6575], ["Al", 0.7334, 0.4408, 0.9353], ["O", 0.5165, 0.5434, 0.6637], ["O", 0.8317, 0.196, 0.664], ["O", 0.4693, 0.9931, 0.9628]]}, "definitions": "The barrier for holes is the channel's valence edge less the insulator's, and that for electrons is the insulator's conduction edge less the channel's. By our own rule, the glass's valence edge passes over one filled level for every 20 anions, which in oxides usually puts it 0.2 to 0.7 eV under the highest, and with nitrogen can put it further. Its conduction edge passes over up to as many empty levels that are spread over fewer than ten atoms.", "run_times": ["r²SCAN and HSE06 on the channel's crystal (4 atoms): 11 s on 16 vCPUs (Intel Xeon).", "melt, quench and vibrations of the glass with PET-MAD, 6 runs (131 atoms): 3,506 to 3,653 s each on 4 vCPUs (AMD EPYC).", "r²SCAN relaxation of the glass in the DFT code, 6 runs (131 atoms): 141 to 347 s each on 16 vCPUs (AMD EPYC, Intel Xeon).", "levels of the glass in the DFT code, once with HSE06 and twice with dielectric-dependent PBE0, 6 runs (131 atoms): 194 to 247 s each on 16 vCPUs (AMD EPYC, Intel Xeon).", "melt and quench of the insulator on the channel with PET-MAD, 10 runs (315 atoms): 1,652 to 4,198 s each on 16 vCPUs (AMD EPYC).", "r²SCAN relaxation of the stack in the DFT code, 10 runs (405 atoms): 335 to 1,091 s each on 16 vCPUs (AMD EPYC, Intel Xeon)."]}